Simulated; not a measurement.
{"formula": "CdSnAs2", "space_group": "I-42d", "property": "the electronic and static permittivities, Born charges and optical vibrations at Γ", "method": {"name": "the dielectric response, starting from the crystal as relaxed in HSE06", "program": "our DFT code", "as_run": ["Our DFT code calculated the response to a field and the vibrations at Γ by perturbation theory in HSE06, for the relaxed crystal. The force constants come from a coarser k-mesh than usual, on which soft polar vibrations come out too soft."], "in_general": "Perturbation theory gives the electronic permittivity and, except in most magnets, the Born charges. Where it can't take the ground state's functional, another stands in. Harmonic vibrations give the ions' part. Against measurements, r²SCAN's electronic permittivity was typically 5% off (HSE06's 2%), at worst 31% high or 66% low, and the top frequency 3%. Across 120 crystals, r²SCAN's static permittivity was typically 4% off below 20, and 21% above. Our DFT code gives the electrons' response and force constants. A repeat uses VASP. Our own scripts take slopes where runs give only forces or Berry phases, impose symmetry and sum rules, find the modes, and apply Gonze and Lee's formulas."}, "caution": "Some of these results are doubtful; see the notes after them.", "values": {"electronic_permittivity": null, "static_permittivity": null, "refractive_index": null, "birefringence": null, "lowest_optical_vibration_at_Γ_in_cm⁻¹": null, "highest_vibration_at_Γ_without_the_longitudinal_shift_in_cm⁻¹": null, "highest_vibration_at_Γ_with_the_longitudinal_shift_in_cm⁻¹": null}, "structure": {"cell": {"a": 6.145, "c": 12.025}, "sites": [["Cd", "4a", 0, 0, 0], ["Sn", "4b", 0, 0, 0.5], ["As", "8d", 0.2558, 0.25, 0.125]], "relaxed_in": "HSE06", "starting_structure": "a calculated one from the Materials Project"}, "notes_on_the_results": {"notes": ["Our DFT code calculated the response to a field and the vibrations at Γ by perturbation theory in HSE06, for the relaxed crystal. The force constants come from a coarser k-mesh than usual, on which soft polar vibrations come out too soft.", "This tool's values are printed only as calculated, and are too unsure to count as results. The response to a field didn't converge with the k-points of our usual mesh, and no finer one was run. In HSE06 the least direct gap is under our limit of 0.3 eV, below which the response to a field may not be converged.", "Electronic permittivity ε∞, with the ions held: 11.88 in the plane of a and b and 13.74 along c, with a mean of 12.50. Well below the gap and above the vibrations, the mean gives a refractive index of 3.535, and the birefringence is 0.261, with the higher index for a field along c.", "Born charges in e, as means over directions: Cd +2.48, Sn +2.27, As −2.38.", "Static permittivity, with the ions free and the cell held: 14.7 in the plane of a and b and 16.5 along c, with a mean of 15.3. Of the 2.80 that the ions add to the mean, 0.66 comes from the vibration at 195 cm⁻¹ (kinetic energy 70% As and 26% Cd), 0.51 from that at 228 cm⁻¹ (64% As and 36% Sn) and 0.50 from that at 218 cm⁻¹ (60% As and 36% Sn). The lowest vibration that adds 0.1 or more is at 135 cm⁻¹ (56% Cd and 36% Sn), and adds 0.38. The polar vibrations' mean frequency, weighted by what each adds and taken over inverse squares, is 181 cm⁻¹. That leaves out those under 79 cm⁻¹, which together add only 0.07.", "Optical vibrations at Γ, without the longitudinal shift, in cm⁻¹: 47* (×2), 62*, 67, 79* (×2), 135* (×2), 162, 176, 181, 190* (×2), 195*, 196, 218* (×2), 222, 228* (×2), 233*. Those marked * are infrared-active. The lowest one's kinetic energy is 60% Cd, 28% As and 12% Sn, and the highest one's 69% As and 31% Sn. With the field that a long polar wave brings, the highest frequency in any direction is 240 cm⁻¹, and that vibration's kinetic energy is 59% As and 37% Sn."], "on_the_method": {"caveats": ["This tool's values are printed only as calculated, and are too unsure to count as results."]}}, "run_times": {"this_calculation": ["Our DFT code, HSE06 DFPT Γ-point phonons with their ground state (8 atoms, 3×3×3 k-mesh): 9.3 min on 16 vCPUs (Intel Xeon).", "Our DFT code, HSE06 single point (8 atoms, 32 k-points): 30 s on 16 vCPUs (AMD EPYC).", "Our DFT code, HSE06 DFPT permittivity and Born charges with their ground state (8 atoms, 32 k-points): 8.6 min on 16 vCPUs (AMD EPYC).", "Together these used 4.9 vCPU-hours."]}}